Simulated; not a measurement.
{"formula": "HfNiRuZn", "space_group": "Pmmm", "property": "relaxed structure and formation energy", "method": {"name": "r²SCAN", "program": "dft", "known_error": "On alloys and other crystals with few anions or none in our tests, it missed measured formation enthalpies by 0.05 eV per atom and volumes by 1.5% on average. Its competing phases and elements may have used any of our builds. Put on one zero, their energies agreed within 0.13 meV per atom in nine of ten, but about one magnetic run in fifty ended in another state."}, "notes": ["A learned potential took the relaxation's first steps, and DFT finished it. No distortion of lower symmetry was looked for, except any that an order of spins or orbitals brings, so the crystal may be unstable against one.", "The values with spin–orbit coupling rest on a further run, with no atom moved. All the others leave it out.", "The hull is built from a list of measured and predicted phases of these elements, in the same method. Most of those were relaxed by a learned potential and then loosely by DFT, which in a few left the potential's cell as it was.", "In our tests the cohesive energies of 22 transition metals missed by 0.4 eV per atom on average, and a compound carries its elements' errors in proportion.", "The states at the Fermi level are averaged over about 0.1 eV.", "Our list of phases has no other structure of this formula, so none was compared."], "values": {"formation_energy_eV_per_atom": -0.465, "energy_above_hull_meV_per_atom": 94, "cohesive_energy_eV_per_atom": 5.16, "band_gap_eV": 0.0, "states_at_fermi_level_per_eV_per_atom": 0.17, "unenhanced_sommerfeld_coefficient_mJ_per_K2_per_mol_of_atoms": 0.41, "density_g_per_cm3": 11.74, "volume_Å3_per_atom": 14.27, "magnetic_order": "none", "formation_energy_with_spin_orbit_eV_per_atom": -0.469, "band_gap_with_spin_orbit_eV": 0.0, "states_at_fermi_level_with_spin_orbit_per_eV_per_atom": 0.18, "dimensions_of_bonding": 3, "is_polar": false, "nearest_neighbours_Å": {"Hf–Ru": 2.65, "Ni–Zn": 2.65}, "neighbours": {"Hf": "4 Ru at 2.65 Å, 4 Ni at 2.67 Å, 4 Zn at 2.91 Å and 2 Hf at 3.37 Å", "Ni": "4 Zn at 2.65 Å, 4 Hf at 2.67 Å and 4 Ru at 2.91 Å [cuboctahedron]", "Ru": "4 Hf at 2.65 Å, 4 Zn at 2.67 Å and 4 Ni at 2.91 Å [cuboctahedron]", "Zn": "4 Ni at 2.65 Å, 4 Ru at 2.67 Å and 4 Hf at 2.91 Å [cuboctahedron]"}, "shortest_distances_of_other_pairs_Å": {"Ni–Ni": 3.37, "Ru–Ru": 3.37, "Zn–Zn": 3.37}, "lowest_mixture_of_other_formulas": [{"formula": "HfRu", "space_group": "Pm-3m", "share_of_atoms": 0.5, "formation_energy_eV_per_atom": -0.864, "structure_is_from": "the Materials Project"}, {"formula": "NiZn", "space_group": "P4/mmm", "share_of_atoms": 0.5, "formation_energy_eV_per_atom": -0.254, "structure_is_from": "the Materials Project"}], "energy_above_that_mixture_meV_per_atom": 94}, "structure": {"cell": {"a": 3.372, "b": 4.081, "c": 4.148}, "sites": [["Hf", "1a", 0, 0, 0], ["Ni", "1d", 0.5, 0, 0.5], ["Ru", "1f", 0.5, 0.5, 0], ["Zn", "1g", 0, 0.5, 0.5]], "relaxed_in": "r²SCAN", "before_relaxation": {"source": "a calculated one from the Alexandria database", "space_group": "Pmmm", "cell": {"a": 3.388, "b": 4.114, "c": 4.21}, "sites": [["Hf", "1a", 0, 0, 0], ["Ni", "1d", 0.5, 0, 0.5], ["Ru", "1f", 0.5, 0.5, 0], ["Zn", "1g", 0, 0.5, 0.5]]}}, "notes_on_the_results": {"notes": ["The formation energy is relative to hcp Hf, ferromagnetic fcc Ni, hcp Ru and hcp Zn.", "No lower state came from starting with parallel spins.", "Its electrons could fill whole bands, but these overlap the next by at least 0.93 eV."]}, "run_times": {"relaxation_and_ground_state": ["The learned potential PET-OMat, first guess at the structure, which DFT may not use (4 atoms): 9 s on 4 vCPUs (AMD EPYC).", "r²SCAN single point, 4 runs (4 atoms): from 7 s (504 k-points, light settings) to 16 s (504 k-points, spin-polarised, light settings) on 4 vCPUs (Intel Xeon), summing to 42 s.", "r²SCAN relaxation (4 atoms, 672 k-points, 5 steps): 16 s on 4 vCPUs (Intel Xeon).", "r²SCAN relaxation (4 atoms, 3,696 k-points, 4 steps): 16 s on 16 vCPUs (Intel Xeon).", "r²SCAN single point with band energies (4 atoms, 784 k-points, bands at 570 k-points): 16 s on 4 vCPUs (Intel Xeon).", "r²SCAN single point with density of states (4 atoms, 2,662 k-points): 58 s on 4 vCPUs (Intel Xeon).", "r²SCAN+SOC single point with density of states (4 atoms, 2,662 k-points): 26 s on 16 vCPUs (Intel Xeon).", "Together these used 21 vCPU-minutes."]}}